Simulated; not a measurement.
{"formula": "Sr2CaSe3", "space_group": "P-3m1", "property": "lattice thermal conductivity", "of": {"temperature_K": 300}, "method": {"name": "the phonons' Boltzmann equation with three-phonon, four-phonon and isotope scattering, and wave-like tunnelling between branches, on forces from r²SCAN+rVV10", "program": "The DFT code, phono3py 4.13 and FourPhonon 1.3, with our own scripts for the force constants", "known_error": "In our test of r²SCAN near 300 K on 44 crystals that are bonded in three dimensions, it lay typically 13% above single crystals' measured values and 50% above polycrystals', and one in ten was off by a factor of 2."}, "notes": ["Sr and Ca are ordered here on sites with like surroundings, over which a real sample may mix them at random. The conductivity is the ordered model's. Scattering by disorder is left out, so the disordered alloy's may be several times lower, above all where it mixes unlike masses.", "The conductivity is a mean over directions, for the perfect lattice as it is at 0 K, whether or not that survives to this temperature.", "The force constants were fitted to the forces in 124 randomly displaced supercells, with Born charges found by perturbation theory with r²SCAN.", "The strongest bonds set the cubic forces' share, which says little of a loosely held atom.", "The carriers' medians are weighted by the heat that each mode carries, and that of the free path needn't be the product of the other two. These medians follow whichever modes still carry the heat, so more scattering can raise them.", "Branches are counted from the lowest at each wavevector.", "The phonons' mesh has 2,023 wavevectors, and a listed mode's share of the heat is that of all its equivalent wavevectors together. The modes nearest Γ also stand for the longer waves that the mesh misses, so their shares, and those of the lowest frequencies, depend on the mesh.", "Tunnelling between branches is in the conductivity, and is left out of the shares of the heat and of the medians.", "The grains' walls are taken to scatter every phonon. The values by axis within one grain include tunnelling.", "An element's sites are numbered in the order in which the structure lists them.", "Wavevectors q are in the reciprocal axes of the conventional cell.", "The remaining notes are on the crystal's structure and ground state.", "The gap in r²SCAN+rVV10 is typically 20 to 30% too narrow, by our tests."], "values": {"conductivity_W_per_m_K": 9.0, "conductivity_by_axis_W_per_m_K": {"a": 9.0, "b": 9.0, "c": 8.9}, "isotopically_pure_conductivity_W_per_m_K": 9.5, "conductivity_in_100_nm_grains_W_per_m_K": 6.2, "conductivity_by_axis_within_one_100_nm_grain_W_per_m_K": {"a": 6.4, "b": 6.4, "c": 5.8}, "frequency_below_which_heat_is_carried_in_100_nm_grains_cm-1": {"50%": 84, "90%": 132}, "percent_of_heat_by_the_lowest_three_branches_in_100_nm_grains": 49, "lattice_thermal_diffusivity_mm2_per_s": 6.4, "isochoric_heat_capacity_MJ_per_m3_K": 1.39, "heat_carriers": {"median_free_path_nm": 31, "median_speed_km_per_s": 2.1, "median_lifetime_ps": 14, "percent_of_heat_capacity_that_carries_half_the_heat": 6.0}, "frequency_below_which_heat_is_carried_cm-1": {"50%": 75, "90%": 127}, "percent_of_heat_by_frequency_cm-1": {"0 to 20": 7, "20 to 40": 14, "40 to 60": 15, "60 to 80": 20, "80 to 100": 20, "100 to 120": 11, "120 to 140": 9, "over 140": 5}, "percent_of_heat_by_branch": {"1": 24, "2": 18, "3": 17, "4": 7, "5": 9, "6": 7, "7 to 18": 19}, "modes_that_carry_the_most_heat": [{"branch": 2, "at": "q = (1/17, 0, 1/7)", "equivalent_wavevectors": 6, "frequency_cm-1": 16, "speed_km_per_s": 2.3, "lifetime_ps": 310, "percent_of_heat": 2.1}, {"branch": 1, "at": "q = (1/17, 0, 1/7)", "equivalent_wavevectors": 6, "frequency_cm-1": 16, "speed_km_per_s": 2.3, "lifetime_ps": 280, "percent_of_heat": 1.9}, {"branch": 1, "at": "q = (1/17, 1/17, 0)", "equivalent_wavevectors": 6, "frequency_cm-1": 21, "speed_km_per_s": 2.3, "lifetime_ps": 290, "percent_of_heat": 1.8}, {"branch": 3, "at": "q = (0, 0, 1/7)", "equivalent_wavevectors": 2, "frequency_cm-1": 19, "speed_km_per_s": 4.3, "lifetime_ps": 190, "percent_of_heat": 1.6}, {"branch": 1, "at": "q = (2/17, 1/17, 1/7)", "equivalent_wavevectors": 12, "frequency_cm-1": 33, "speed_km_per_s": 2.2, "lifetime_ps": 110, "percent_of_heat": 1.0}, {"branch": 3, "at": "q = (1/17, 0, 0)", "equivalent_wavevectors": 6, "frequency_cm-1": 24, "speed_km_per_s": 4.7, "lifetime_ps": 27, "percent_of_heat": 0.9}, {"branch": 3, "at": "q = (0, 1/17, 1/7)", "equivalent_wavevectors": 6, "frequency_cm-1": 31, "speed_km_per_s": 4.4, "lifetime_ps": 34, "percent_of_heat": 0.8}, {"branch": 1, "at": "q = (1/17, 1/17, 2/7)", "equivalent_wavevectors": 12, "frequency_cm-1": 30, "speed_km_per_s": 2.3, "lifetime_ps": 80, "percent_of_heat": 0.8}], "heat_capacity_weighted_anharmonic_linewidth_percent_of_frequency": 0.76, "cubic_forces_at_classical_thermal_displacements_percent_of_harmonic": 18, "four_phonon_percent_of_heat_carrying_phonons_scattering": 13, "tunnelling_percent_of_conductivity": 2}, "structure": {"cell": {"a": 4.334, "c": 10.627}, "sites": [["Sr", "2d", "1/3", "2/3", 0.328], ["Ca", "1a", 0, 0, 0], ["Se", "1b", 0, 0, 0.5], ["Se", "2d", "1/3", "2/3", 0.8446]], "relaxed_in": "r²SCAN+rVV10", "starting_structure": "a calculated one from the Open Quantum Materials Database"}, "ground_state": {"method": "r²SCAN+rVV10", "program": "dft", "energy_above_hull_meV_per_atom": 9, "magnetic_order": "none"}, "notes_on_the_results": {"notes": ["The conductivity would be 21% higher without four-phonon scattering, and 3% lower in the relaxation-time approximation.", "Our own correction for the longest sound waves, which phono3py's mesh samples poorly, gives 4% of the conductivity.", "By the fitted force constants, the lowest optical mode at Γ is 82 cm⁻¹, moving the atoms mostly perpendicular to c, with 62% of its kinetic energy on Sr and 38% on Se (38% on Se2); and the lowest mode of the waves that double the cell, at A, is 44 cm⁻¹, moving the atoms mostly perpendicular to c, with 55% of its kinetic energy on Sr and 45% on Se (30% on Se1 and 15% on Se2). A mode can be low because its atoms are heavy, so these shares needn't show which atom is held most loosely.", "A separate calculation of its harmonic spectrum, by frozen waves, found no imaginary mode at its own wavevectors."]}, "run_times": {"this_property": ["Drawing of randomly displaced supercells: 1 s on 4 vCPUs (AMD EPYC).", "r²SCAN+rVV10 single point, 94 runs: from 7 s (24 atoms, 12 k-points) to 26 s (30 atoms, 36 k-points) on 16 vCPUs (AMD EPYC), summing to 16 min.", "r²SCAN+rVV10 single point, 34 runs: from 13 s (18 atoms, 16 k-points) to 21 s (18 atoms, 18 k-points) on 4 vCPUs (AMD EPYC), summing to 9.1 min.", "r²SCAN DFPT permittivity and Born charges with their ground state (6 atoms, 81 k-points, further k-points of its own for the field's response): 26 s on 4 vCPUs (AMD EPYC).", "phono3py and FourPhonon, phonon Boltzmann transport with three-phonon scattering and randomly sampled four-phonon processes, after a fit of force constants to given forces (6 atoms, 2,023 three-phonon q-points): 3.1 min on 16 vCPUs (AMD EPYC).", "Together these used 5.9 vCPU-hours."]}}